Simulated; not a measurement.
{"formula": "Sc3SnB", "space_group": "Pm-3m", "property": "Bader charges", "method": {"name": "r²SCAN, with Bader's analysis of the density", "program": "our DFT code", "known_error": "In our tests on over 100 crystals, our DFT code's and VASP's mean charges of an element differed by 0.01 e in the median, and by about 0.3 e at most, in perchlorates, where our DFT code's match a calculation with all the electrons."}, "notes": ["A Bader charge is not an oxidation state: in a salt it's usually smaller, and in an alloy it also counts how the atoms share the space.", "Our own script averages the atoms' charges, and gives any maximum of the density on a bond between two like atoms of a non-metal or metalloid to those atoms.", "Electrons between the atoms, as in an electride, count as an atom's unless the density has a maximum there.", "The values leave out spin–orbit coupling."], "caution": "The crystal's structure or ground state is in some doubt; see the notes after the results.", "structure": {"cell": {"a": 4.647}, "sites": [["Sc", "3c", 0, 0.5, 0.5], ["Sn", "1a", 0, 0, 0], ["B", "1b", 0.5, 0.5, 0.5]], "relaxed_in": "r²SCAN", "starting_structure": "a measured one from the Crystallography Open Database"}, "values": {"mean_charges_e": {"Sc": 1.52, "Sn": -2.08, "B": -2.48}, "mean_basin_volumes_Å3": {"Sc": 12.2, "Sn": 42.6, "B": 21.3}}, "ground_state": {"method": "r²SCAN", "program": "our DFT code", "energy_above_hull_meV_per_atom": 0, "magnetic_order": "none"}, "notes_on_the_results": {"notes": ["The remaining notes are on the crystal's structure and ground state.", "Its volume ends 5% larger than in the measured structure from which it began, which is beyond the usual error."]}, "run_times": {"this_property": ["Our DFT code, r²SCAN single point with Bader charges (5 atoms, 864 k-points): 6 s on 4 vCPUs (AMD EPYC)."]}}